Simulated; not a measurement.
{"formula": "Ca2NiCu", "space_group": "R3m", "property": "Bader charges", "method": {"name": "r²SCAN+rVV10, with Bader's analysis of the density", "program": "our DFT code", "known_error": "In our tests on over 100 crystals, our DFT code's and VASP's mean charges of an element differed by 0.01 e in the median, and by about 0.3 e at most, in perchlorates, where our DFT code's match a calculation with all the electrons."}, "notes": ["A Bader charge is not an oxidation state: in a salt it's usually smaller, and in an alloy it also counts how the atoms share the space.", "Our own script averages the atoms' charges, and gives any maximum of the density on a bond between two like atoms of a non-metal or metalloid to those atoms.", "Electrons between the atoms, as in an electride, count as an atom's unless the density has a maximum there."], "structure": {"cell": {"a": 4.039, "c": 21.45}, "sites": [["Ca", "3a", 0, 0, 0], ["Ca", "3a", 0, 0, 0.1721], ["Ni", "3a", 0, 0, 0.419], ["Cu", "3a", 0, 0, 0.753]], "relaxed_in": "r²SCAN+rVV10", "starting_structure": "a calculated one from the Alexandria database"}, "values": {"mean_charges_e": {"Ca": 1.03, "Ni": -1.13, "Cu": -0.93}, "mean_basin_volumes_Å3": {"Ca": 24.7, "Ni": 27.2, "Cu": 24.4}}, "ground_state": {"method": "r²SCAN+rVV10", "program": "our DFT code", "energy_above_hull_meV_per_atom": 29, "magnetic_order": "none"}, "run_times": {"this_property": ["Our DFT code, r²SCAN+rVV10 single point with Bader charges (4 atoms, 2,646 k-points): 56 s on 4 vCPUs (Intel Xeon)."]}}